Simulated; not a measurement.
{"formula": "Sr2SiSe2S2", "space_group": "P2_1/m", "property": "Seebeck coefficient against doping and temperature", "of": {"carriers": "holes"}, "method": {"name": "Boltzmann equation at a constant relaxation time, on HSE06's bands with spin–orbit coupling, as our own script fitted them to its levels and r²SCAN's", "program": "The DFT code and BoltzTraP2 26.3.1", "known_error": "In our only tests with gaps over 1 eV in r²SCAN, on three oxides and TiCoSb, whose gaps reach 2.2 eV, it fell short of all 14 measured coefficients, typically by a third."}, "notes": ["BoltzTraP2 interpolated the bands from 425 k-points that symmetry leaves distinct, and misses further points near the edges by about 1 meV.", "Each mass is that of one parabolic band with as many holes and the same conductivity or Seebeck coefficient.", "While one sign of carrier conducts, the coefficient depends on how the relaxation time changes with energy, and not on its length. The second set of values has scattering in proportion to the density of states, which in doped crystals missed measurements by more, nearly always falling short, and sometimes had the wrong sign.", "The highest power factor is sought among the dopings of 10¹⁷ to 10²¹ per cm³ that give the coefficient the carriers' own sign, and leave the Fermi level within 0.5 eV of the gap.", "Doping only moves the Fermi level in the static crystal's bands, which is crude at 10²¹ per cm³. Phonon drag and polarons are left out, and whether the crystal can be so doped or so heated isn't calculated.", "The remaining notes are on the crystal's structure and ground state.", "The gap in r²SCAN+rVV10 is typically 20 to 30% too narrow, by our tests."], "caution": "Some of these results are doubtful; see the notes after them.", "values": {"net_doping_per_cm3": [1e+18, 1e+19, 1e+20, 1e+21], "seebeck_coefficient_microvolt_per_K": {"300 K": [595, 397, 202, 49], "600 K": [666, 468, 271, 92], "900 K": [706, 507, 310, 120]}, "seebeck_coefficient_with_scattering_by_density_of_states_microvolt_per_K": {"300 K": [569, 371, 181, 21], "600 K": [642, 444, 247, 65], "900 K": [679, 481, 283, 92]}, "seebeck_coefficient_by_axis_microvolt_per_K": {"best conducting": {"300 K": [596, 398, 204, 50], "600 K": [667, 469, 272, 93], "900 K": [706, 508, 310, 120]}, "second": {"300 K": [570, 371, 172, 23], "600 K": [621, 423, 224, 49], "900 K": [666, 468, 271, 110]}, "third": {"300 K": [549, 350, 150, 30], "600 K": [620, 422, 228, 142], "900 K": [744, 547, 359, 260]}}, "conductivity_over_relaxation_time_1e18_per_ohm_m_s": {"300 K": [0.047, 0.47, 4.6, 39], "600 K": [0.043, 0.43, 4.2, 37], "900 K": [0.039, 0.39, 3.8, 34]}, "conductivity_over_relaxation_time_by_axis_1e18_per_ohm_m_s": {"best conducting": {"300 K": [0.14, 1.4, 13, 110], "600 K": [0.12, 1.2, 12, 110], "900 K": [0.11, 1.1, 11, 99]}, "second": {"300 K": [0.0046, 0.046, 0.43, 1.7], "600 K": [0.0032, 0.031, 0.29, 1.5], "900 K": [0.0023, 0.023, 0.22, 1.4]}, "third": {"300 K": [0.00097, 0.0096, 0.083, 0.24], "600 K": [0.00058, 0.0058, 0.053, 0.29], "900 K": [0.0005, 0.005, 0.048, 0.45]}}, "fermi_level_below_the_valence_band_top_eV": {"300 K": [-0.12, -0.06, 0.01, 0.16], "600 K": [-0.29, -0.17, -0.04, 0.15], "900 K": [-0.48, -0.3, -0.11, 0.13]}, "conductivity_mass_in_electron_masses": {"300 K": [0.6, 0.6, 0.61, 0.73], "600 K": [0.66, 0.66, 0.67, 0.77], "900 K": [0.73, 0.73, 0.74, 0.84]}, "seebeck_mass_in_electron_masses": {"300 K": [2.2, 2.2, 2.1, 1.7], "600 K": [1.9, 1.9, 1.9, 1.6], "900 K": [1.7, 1.7, 1.7, 1.5]}, "highest_power_factor_over_relaxation_time_1e10_W_per_m_K2_s": {"300 K": 20, "600 K": 40, "900 K": 55}, "doping_at_that_power_factor_per_cm3": {"300 K": 2e+20, "600 K": 4e+20, "900 K": 5e+20}, "seebeck_coefficient_at_that_power_factor_microvolt_per_K": {"300 K": 162, "600 K": 167, "900 K": 175}, "gap_of_these_bands_eV": 3.46}, "structure": {"cell": {"a": 6.635, "b": 6.933, "c": 8.359, "beta": 108.62}, "sites": [["Sr", "2e", 0.2057, 0.25, 0.4212], ["Sr", "2e", 0.2829, 0.25, 0.9507], ["Si", "2e", 0.724, 0.25, 0.7961], ["Se", "4f", 0.5022, 0.0039, 0.2685], ["S", "2e", 0.8919, 0.25, 0.0586], ["S", "2e", 0.9197, 0.25, 0.6383]], "relaxed_in": "r²SCAN+rVV10", "starting_structure": "a calculated one, made by putting other elements into a structure from the Materials Project or the Crystallography Open Database and relaxing it with the learned potential PET-OMat"}, "ground_state": {"method": "r²SCAN+rVV10", "program": "dft", "energy_above_hull_meV_per_atom": 43, "magnetic_order": "none"}, "notes_on_the_results": {"notes": ["The bands are r²SCAN's, corrected by a fit to HSE06's own levels at 36 k-points. Near the edges the fit misses a point that is left out of it by about 4 meV, on average.", "The bands have a gap of 3.46 eV, against a gap of 3.01 eV in r²SCAN with spin–orbit coupling.", "Within 0.3 eV of their top, the valence bands have maxima at the zone-boundary point k = (0, 0, 0.5) (one valley). Here k is in the reciprocal axes of the conventional cell. Valleys with a barrier of under 15 meV between them count as one.", "The values without an axis are for grains of all orientations side by side. In so low a symmetry the axes are the conductivity's principal ones, which are found anew at each doping and temperature. It can conduct under 5% as well along the second and along the third as it does at best, so the coefficient there is of little use.", "The remaining notes are on the crystal's structure and ground state.", "The crystal lies 43 meV per atom above another structure of this formula, one built by analogy with a form of Ba₂SiSe₂S₂, in space group P2_1/m too but with its atoms arranged differently."]}, "run_times": {"this_property": ["r²SCAN single point (14 atoms, 24 k-points): 6 s on 4 vCPUs (AMD EPYC).", "r²SCAN single point (14 atoms, 120 k-points): 8 s on 16 vCPUs (AMD EPYC).", "r²SCAN single point with band energies, 2 runs (14 atoms, 24 k-points): 10 s (bands at 47 k-points) and 14 s (bands at 86 k-points) on 16 vCPUs (AMD EPYC).", "r²SCAN single point with band energies, 2 runs (14 atoms, 24 k-points): 13 s (bands at 20 k-points) and 13 s (bands at 10 k-points) on 4 vCPUs (AMD EPYC).", "r²SCAN+SOC single point with band energies, 8 runs (14 atoms, 24 k-points): from 8 s (bands at 6 k-points) to 74 s (bands at 85 k-points) on 16 vCPUs (Intel Xeon), summing to 6.0 min.", "Gaussian-process model of a hybrid's correction to the bands, 3 runs: 2 to 4 s each on 4 vCPUs (AMD EPYC), summing to 9 s.", "HSE06+SOC single point with band energies, 2 runs (14 atoms, 12 k-points, light settings): 2.3 min (bands at 12 k-points) and 2.5 min (bands at 18 k-points) on 16 vCPUs (Intel Xeon).", "BoltzTraP2, band interpolation and Boltzmann transport (14 atoms, 14 bands, 425 irreducible k-points): 5 s on 4 vCPUs (AMD EPYC).", "BoltzTraP2, band interpolation and search for valleys (14 atoms, 14 bands, 425 irreducible k-points): 3 s on 4 vCPUs (AMD EPYC).", "Together these used 3.1 vCPU-hours."]}}